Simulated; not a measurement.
{"formula": "CeCr2IO8", "space_group": "Cmmm", "property": "plasma frequency and Fermi velocity", "method": {"name": "r²SCAN", "program": "The DFT code and BoltzTraP2 26.3.1", "known_error": "In our tests on 28 metals, its plasma frequencies missed the measured ones by 13% in the median and were mostly too high, most of all in the magnets Fe and FeSn, at 1.7 and 2.6 times the measured."}, "notes": ["BoltzTraP2 interpolated the bands from 333 irreducible k-points. The sums over the Fermi surface are at 300 K, without spin–orbit coupling. The plasma frequency is Drude's, unscreened. All electrons are taken to have one mean free path λ, which isn't calculated. Correlations that make electrons heavier are left out.", "These are the figures of the magnetic order that is given, and can change much with that order.", "Where Ce's 4f states lie at the Fermi level, their correlation can make the real velocity and plasma frequency far lower.", "The remaining notes are on the crystal's structure and ground state.", "r²SCAN leaves the 4f electron of trivalent Ce at the Fermi level, which can make an insulator a metal. A partly filled 4f shell has several states in r²SCAN, and a calculation can end in one that is up to 0.1 eV per atom above the lowest.", "Without a U, r²SCAN can turn an insulating oxide or halide with moments into a metal.", "r²SCAN can give a metal moments that are too large, or that the real one lacks, and can choose the wrong order."], "caution": "The crystal's structure or ground state is in some doubt; see the notes after the results.", "values": {"plasma_frequency_eV": 1.7, "rms_fermi_velocity_1e5_m_per_s": 2.91, "resistivity_times_mean_free_path_1e-16_ohm_m2": 52.1, "lowest_plasma_frequency_eV": 0.41, "highest_plasma_frequency_eV": 2.11, "resistivity_times_mean_free_path_along_best_axis_1e-16_ohm_m2": 33.1, "resistivity_times_mean_free_path_along_worst_axis_1e-16_ohm_m2": 597}, "structure": {"cell": {"a": 6.591, "b": 6.571, "c": 6.601}, "sites": [["Ce", "2a", 0, 0, 0], ["Cr", "4l", 0, 0.5, 0.2549], ["I", "2d", 0, 0, 0.5], ["O", "4g", 0.3244, 0, 0], ["O", "4h", 0.308, 0, 0.5], ["O", "8n", 0, 0.2021, 0.2769]], "relaxed_in": "r²SCAN", "starting_structure": "a calculated one from the Alexandria database"}, "ground_state": {"method": "r²SCAN", "program": "dft", "energy_above_hull_meV_per_atom": 244, "magnetic_order": "antiferromagnetic", "kind_of_order_is_decided_in_this_method": false}, "notes_on_the_results": {"notes": ["The plasma frequency is 2.11 eV along b, 2.01 along a and 0.41 along c, with a root mean square of 1.70. On their own k-mesh, these sums have 0.16 states per eV and atom at the Fermi level.", "The resistivity times λ is 33.1 × 10⁻¹⁶ Ω m² along a, 39.0 along b and 597 along c, with a harmonic mean of 52.1.", "The remaining notes are on the crystal's structure and ground state.", "The magnetic order is undecided, since the lowest states are too close to rank with confidence.", "The ground state's Fermi level lies about 0.6 eV below a gap of about 0.6 eV, with 2 holes between them for every 24 atoms."]}, "run_times": {"this_property": ["r²SCAN single point with band energies, 5 runs (24 atoms, 384 k-points, spin-polarised): from 32 s (bands at 62 k-points) to 5.3 min (bands at 320 k-points) on 16 vCPUs, summing to 9.4 min.", "BoltzTraP2, band interpolation and Boltzmann transport, 3 runs (24 atoms, 6 bands): from 3 s (62 irreducible k-points) to 3 s (333 irreducible k-points) on 4 vCPUs (AMD EPYC), summing to 9 s.", "Together these used 2.5 vCPU-hours."]}}